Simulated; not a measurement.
{"formula": "CoBr2", "space_group": "P-3m1", "property": "band gap", "method": {"name": "HSE06, without phonons or spin–orbit coupling", "program": "our DFT code", "known_error": "In our tests on 44 magnetic insulators of 3d metals, HSE06 missed the measured gap, mostly an edge of absorption, by 0.7 eV on average, and was usually too wide."}, "notes": ["Whether the gap is direct is judged in the zone of the magnetic cell, which is twice as large as the crystal's primitive cell and folds its bands.", "Excitations within a partly filled d shell can absorb light far below this gap.", "The remaining notes are on the crystal's structure and ground state.", "r²SCAN+U+rVV10 can choose the wrong magnetic order, or give one to a crystal that really has none."], "structure": {"cell": {"a": 3.745, "c": 6.101}, "sites": [["Co", "1a", 0, 0, 0], ["Br", "2d", "1/3", "2/3", 0.2356]], "relaxed_in": "r²SCAN+U+rVV10 (U = 2.3 eV on Co)", "starting_structure": "a calculated one from the Materials Project"}, "values": {"band_gap_eV": 3.54, "gap_type": "direct", "least_direct_gap_eV": 3.54, "sizes_of_the_largest_moments_within_atomic_spheres_μB": {"Co": 2.68, "Br": 0.11}}, "measured": ["Measured on CoBr2 (P-3m1): band gap 3.0 eV (film, 1 layer, scanning tunnelling spectroscopy).", "Measured: ordered moment 2.8 μB (for Co, neutron diffraction).", "Measured: ordered moment 2.8 μB (for Co, by neutron diffraction).", "Measured: ordered moment 2.86 μB (for Co, 4.2 K)."], "ground_state": {"method": "r²SCAN+U+rVV10", "program": "our DFT code", "energy_above_hull_meV_per_atom": 0, "band_gap_eV": 2.66, "magnetic_order": "antiferromagnetic"}, "repeats": [{"of": "a hybrid functional", "report": ["VASP repeated HSE06 on the ground state's structure, at the same band edges, and found a gap of 3.56 eV. It ran on a coarse k-mesh. Its gap is corrected by the change in our DFT code's from that mesh to a finer one, which is under 0.01 eV and is included in that figure.", "Moments in HSE06: Co 2.68 (2.66 before) μB, with a net moment of 0.00 μB per formula unit."], "run_times": {"this_calculation": ["Our DFT code, HSE06 single point with band energies (6 atoms, 36 k-points, bands at 2 k-points, spin-polarised): 13 s on 16 vCPUs (AMD EPYC)."]}}], "run_times": {"this_property": ["Our DFT code, HSE06 single point with band energies (6 atoms, 72 k-points, bands at 1 k-point, spin-polarised): 12 s on 16 vCPUs (AMD EPYC)."]}}